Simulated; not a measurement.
{"material": "amorphous SiO₂/largely crystalline HfO₂ with an oxide layer of Hg, at 3.6×10¹⁴ cations/cm²", "family": "thinner and thicker dipole layers between amorphous silica and largely crystalline hafnia", "design": {"dopant": "Hg", "codopant": null, "share": 50, "cations": 4}, "added_cations_1e14_per_cm2": {"Hg": 3.63}, "method": "Learned potentials made this structure. NEP89 quenched the two films, and PET-MAD relaxed them, and then, with every mass set to 25 u, melted the middle of the stack at 5000 K, held it at 3200 K for 4.5 ps, cooled it to 1400 K in 9 ps and then to 100 K, and relaxed it. r²SCAN at 500 eV (PAW, Γ point, dipole correction) then relaxed it for up to 12 steps, towards 0.12 eV/Å. Atoms tagged 0 stayed where the potentials put them, and those tagged 2 moved as one body. The undoped stacks' and crystalline oxides' values were calculated beforehand in the DFT code, with the same PAW files. A threshold shift is the vacuum step of a blank, which is the same stack with a layer of HfO₂, less this stack's. The blank's layer has as many cations as this one. What HSE06 adds to the blank is taken from a blank with eight. No cell was tested for whether bonds still join the silica to the hafnia.", "check_against_measurements": "At this dose the method failed its check. With La, Al and Y, mean shifts from the blank were 0.165 V off, where predicting no shift gives 0.166, though the three came out in the measured order. From the stack with no layer, which wasn't the check's zero, they were 0.05 V off. The measured values were interpolated or scaled from other doses, and the other elements and quantities are unchecked at this one. No measured shift was compared for Hg.", "limits": "There is no silicon channel, gate metal or fixed charge, and the layer was put at the interface by hand. The potentials have no explicit long-range electrostatics. PET-MAD's energies favour large dipoles more than r²SCAN's do, so it probably exaggerates differences between layers. The slab's free faces can set its gap. The melt's height is fixed by an assumed volume for each oxide, which the added thickness mostly repeats.", "note": "This is one small glass. Its step scatters from glass to glass by 0.6 to 1.2 V, depending on the layer, so only the mean of many is a prediction. A state's shares are as the DFT code divides it among the atoms, and another division would give other shares.", "zero_of_the_shifts": "The blank only adds HfO₂ to HfO₂, which should shift nothing, yet its vacuum step lies 0.21 ± 0.05 V from that of the stack with no layer, for an unknown cause. So the zero of these shifts is unsure by about that much, and those from the blank were mostly more negative than the measured ones.", "threshold_shift_of_all_cells_V": {"mean": -0.625, "standard_error": 0.087, "cells": 96, "mean_from_the_stack_with_no_layer": -0.365}, "left_out_of_the_mean_because": "the gap was under 0.2 eV", "r2SCAN": {"vacuum_step_hafnia_less_silica_eV": -1.264, "slab_gap_eV": 0.039, "highest_filled_state_shares": {"O": 0.95, "Si": 0.04, "Hf": 0.0, "Hg": 0.01}, "lowest_empty_state_shares": {"O": 0.67, "Si": 0.01, "Hf": 0.03, "Hg": 0.3}, "threshold_shift_V": -0.611, "largest_force_left_eV_per_angstrom": 0.078, "dopants": {"Hg": {"effective_coordination_number": 2.33, "oxygen_bond_angstrom": 2.133, "share_of_its_oxygens_on_Si": 0.38, "share_of_its_oxygens_on_Hf": 0.62}}, "Si_O_Si_bridges": 45, "oxygens_on_one_Si": 6, "O_O_bonds": 0}, "structure_from_the_learned_potentials": {"cell_angstrom": [10.5, 10.5, 28.0], "elements": "O Si Si Si O O O Si O O O Si Si O Si O Si Si Si O Si O O Si O O O Si Si O O O O O Si O O Si O O Si O O O O Si O O Si O O O O Si O Si O O O Si Si O O Si O O O O O O O O Hf O O Hf O O O O Hf O O Hf Hf O Hf O O O Hf O Hf O O O O O Hf O Hf O O O Hf O O Hf O O Hf Hf O O Hf O O O O Hf Hf O O O O Hf O Hf O O Hf O O O Hf O O O Hf O Hf O O Hf Hg O Hg O Hg O Hg O", "tags": "11100011111001000110111001011001110001011000001100101011000001110010000121212211121221122211111221212111221211112122221122111122221211222222112111111111", "positions_angstrom": [[5.191, 3.042, 12.013], [4.486, 4.426, 11.462], [6.05, 8.008, 8.944], [1.159, 3.825, 6.11], [6.919, 7.622, 6.126], [6.469, 1.469, 6.348], [10.105, 4.145, 10.048], [9.135, 3.524, 11.241], [0.845, 0.601, 13.044], [8.731, 1.176, 13.297], [5.111, 0.838, 13.414], [8.874, 3.632, 6.436], [10.361, 4.846, 8.611], [4.916, 9.268, 15.166], [3.841, 4.795, 5.914], [1.033, 4.197, 7.697], [7.846, 0.888, 7.025], [8.295, 0.788, 10.168], [4.975, 9.938, 9.692], [4.77, 3.497, 5.515], [7.036, 5.814, 12.173], [9.91, 0.695, 10.256], [3.194, 9.637, 12.999], [8.081, 8.376, 7.01], [1.217, 0.791, 8.347], [8.226, 4.748, 11.808], [1.856, 8.238, 7.528], [4.735, 9.745, 13.644], [0.621, 10.405, 9.578], [8.982, 2.022, 6.729], [10.392, 9.069, 8.98], [5.718, 5.466, 11.283], [5.188, 8.365, 10.285], [8.415, 8.939, 13.43], [2.26, 1.358, 7.244], [3.602, 4.779, 7.513], [3.718, 9.927, 8.738], [10.232, 1.759, 13.463], [2.317, 4.683, 5.322], [8.117, 2.336, 10.701], [4.64, 1.552, 12.031], [7.567, 8.204, 8.569], [1.594, 2.268, 6.096], [10.159, 4.002, 5.484], [4.715, 6.122, 5.593], [6.066, 3.047, 6.398], [3.336, 4.898, 12.456], [5.917, 9.627, 8.427], [0.318, 7.854, 8.004], [0.245, 6.421, 8.777], [1.688, 10.063, 10.771], [8.157, 9.908, 6.469], [3.02, 1.53, 11.959], [4.162, 3.597, 8.456], [10.2, 3.0, 12.369], [7.38, 8.857, 12.199], [7.372, 3.883, 5.874], [3.384, 2.216, 8.057], [7.768, 0.681, 8.61], [3.17, 9.232, 7.361], [5.41, 7.195, 6.602], [3.947, 4.02, 9.971], [7.511, 7.305, 11.633], [2.152, 0.177, 12.225], [5.585, 6.609, 8.117], [2.811, 0.039, 6.468], [5.101, 0.662, 10.708], [9.612, 7.793, 6.883], [8.996, 4.578, 7.758], [4.389, 8.449, 6.67], [5.712, 3.369, 7.97], [5.851, 8.99, 12.751], [4.168, 0.107, 22.249], [9.32, 8.768, 18.569], [5.64, 0.108, 20.865], [2.92, 0.034, 18.468], [2.875, 8.865, 22.622], [8.16, 7.106, 20.67], [1.709, 10.47, 16.917], [6.795, 8.965, 18.892], [0.529, 1.905, 16.933], [8.163, 3.607, 20.671], [9.718, 0.144, 16.868], [4.168, 3.608, 22.252], [6.752, 5.36, 21.156], [4.658, 0.477, 17.492], [0.058, 5.736, 16.232], [5.635, 7.109, 20.862], [0.069, 1.857, 22.673], [0.068, 8.859, 22.675], [5.865, 2.248, 17.324], [9.392, 5.899, 18.054], [8.751, 3.893, 18.508], [6.981, 1.737, 18.983], [1.671, 5.31, 19.141], [2.914, 0.109, 20.664], [5.316, 8.856, 22.678], [1.65, 8.924, 19.038], [9.42, 3.607, 22.253], [1.466, 7.128, 17.123], [1.501, 5.362, 21.15], [1.85, 1.774, 19.017], [8.836, 5.287, 15.298], [7.491, 3.611, 17.02], [1.505, 1.86, 21.149], [0.384, 7.111, 20.86], [2.362, 2.803, 16.775], [6.755, 1.858, 21.158], [4.641, 2.945, 18.564], [9.538, 1.935, 18.581], [5.611, 9.136, 17.065], [7.915, 7.132, 18.521], [5.64, 3.609, 20.865], [7.138, 5.354, 19.112], [1.504, 8.86, 21.148], [0.389, 0.109, 20.859], [0.066, 5.359, 22.675], [5.313, 5.359, 22.678], [1.566, 5.174, 15.038], [2.865, 3.732, 18.451], [9.418, 7.108, 22.252], [8.166, 0.102, 20.672], [4.038, 8.579, 18.11], [10.429, 3.856, 17.262], [3.825, 5.442, 17.778], [8.402, 0.221, 18.481], [2.912, 3.61, 20.668], [9.423, 0.106, 22.251], [8.126, 5.36, 22.626], [8.129, 1.86, 22.627], [0.32, 8.894, 17.223], [2.872, 5.364, 22.621], [7.058, 0.214, 16.806], [5.42, 3.757, 15.732], [6.753, 8.858, 21.155], [2.908, 7.118, 20.666], [0.387, 3.61, 20.86], [2.876, 1.861, 22.621], [4.165, 7.11, 22.25], [5.316, 1.858, 22.678], [2.82, 6.938, 18.506], [9.983, 7.753, 15.829], [8.126, 8.858, 22.628], [6.942, 5.291, 15.667], [10.093, 7.606, 13.347], [7.648, 10.025, 11.025], [8.03, 0.358, 14.977], [6.712, 7.104, 16.791], [1.582, 6.051, 12.77], [0.076, 2.131, 14.991], [3.476, 4.408, 15.257], [6.64, 5.763, 13.746]]}, "structure_after_r2SCAN": {"cell_angstrom": [10.5, 10.5, 28.0], "elements": "O Si Si Si O O O Si O O O Si Si O Si O Si Si Si O Si O O Si O O O Si Si O O O O O Si O O Si O O Si O O O O Si O O Si O O O O Si O Si O O O Si Si O O Si O O O O O O O O Hf O O Hf O O O O Hf O O Hf Hf O Hf O O O Hf O Hf O O O O O Hf O Hf O O O Hf O O Hf O O Hf Hf O O Hf O O O O Hf Hf O O O O Hf O Hf O O Hf O O O Hf O O O Hf O Hf O O Hf Hg O Hg O Hg O Hg O", "tags": "11100011111001000110111001011001110001011000001100101011000001110010000121212211121221122211111221212111221211112122221122111122221211222222112111111111", "positions_angstrom": [[5.236, 3.065, 11.98], [4.556, 4.443, 11.407], [6.051, 7.991, 8.928], [1.159, 3.825, 6.11], [6.919, 7.622, 6.126], [6.469, 1.469, 6.348], [10.156, 4.165, 10.037], [9.168, 3.551, 11.187], [0.935, 0.613, 12.99], [8.854, 1.198, 13.061], [5.148, 0.824, 13.304], [8.874, 3.632, 6.436], [10.361, 4.846, 8.611], [4.87, 9.236, 15.001], [3.841, 4.795, 5.914], [1.033, 4.197, 7.697], [7.846, 0.888, 7.025], [8.316, 0.832, 10.142], [5.009, 9.955, 9.642], [4.77, 3.497, 5.515], [7.083, 5.855, 12.026], [9.926, 0.722, 10.248], [3.245, 9.618, 12.834], [8.081, 8.376, 7.01], [1.217, 0.791, 8.347], [8.284, 4.785, 11.768], [1.856, 8.238, 7.528], [4.767, 9.729, 13.492], [0.611, 10.408, 9.554], [8.982, 2.022, 6.729], [10.392, 9.069, 8.98], [5.782, 5.462, 11.134], [5.214, 8.398, 10.261], [8.492, 8.967, 13.258], [2.26, 1.358, 7.244], [3.602, 4.779, 7.513], [3.718, 9.927, 8.738], [10.337, 1.802, 13.306], [2.317, 4.683, 5.322], [8.134, 2.388, 10.648], [4.684, 1.572, 11.936], [7.567, 8.204, 8.569], [1.594, 2.268, 6.096], [10.159, 4.002, 5.484], [4.715, 6.122, 5.593], [6.066, 3.047, 6.398], [3.449, 4.97, 12.443], [5.914, 9.616, 8.348], [0.318, 7.854, 8.004], [0.245, 6.421, 8.777], [1.701, 10.044, 10.711], [8.157, 9.908, 6.469], [3.067, 1.544, 11.852], [4.162, 3.597, 8.456], [10.3, 3.05, 12.249], [7.422, 8.862, 12.06], [7.372, 3.883, 5.874], [3.384, 2.216, 8.057], [7.768, 0.681, 8.61], [3.17, 9.232, 7.361], [5.41, 7.195, 6.602], [3.924, 4.019, 9.973], [7.559, 7.329, 11.46], [2.207, 0.187, 12.117], [5.585, 6.609, 8.117], [2.811, 0.039, 6.468], [5.164, 0.713, 10.61], [9.612, 7.793, 6.883], [8.996, 4.578, 7.758], [4.389, 8.449, 6.67], [5.712, 3.369, 7.97], [5.917, 8.973, 12.66], [4.243, 0.316, 21.894], [9.439, 8.968, 18.28], [5.716, 0.318, 20.509], [3.051, 0.192, 18.143], [2.951, 9.074, 22.266], [8.236, 7.316, 20.314], [1.816, 10.686, 16.6], [6.919, 9.146, 18.578], [0.591, 2.037, 16.727], [8.239, 3.817, 20.316], [9.81, 0.336, 16.588], [4.243, 3.817, 21.896], [6.827, 5.57, 20.8], [4.747, 0.641, 17.16], [0.109, 5.88, 16.05], [5.71, 7.318, 20.506], [0.144, 2.067, 22.317], [0.144, 9.068, 22.319], [5.941, 2.385, 17.002], [9.543, 6.057, 17.833], [8.814, 4.051, 18.226], [7.076, 1.933, 18.638], [1.775, 5.536, 18.761], [2.99, 0.318, 20.308], [5.391, 9.066, 22.322], [1.73, 9.096, 18.662], [9.495, 3.817, 21.897], [1.581, 7.338, 16.687], [1.577, 5.572, 20.795], [1.964, 2.017, 18.57], [8.918, 5.495, 15.07], [7.6, 3.743, 16.689], [1.58, 2.069, 20.793], [0.459, 7.32, 20.504], [2.508, 3.056, 16.393], [6.83, 2.067, 20.802], [4.74, 3.14, 18.225], [9.63, 2.105, 18.316], [5.721, 9.251, 16.808], [8.053, 7.327, 18.213], [5.715, 3.818, 20.51], [7.227, 5.546, 18.725], [1.58, 9.07, 20.792], [0.464, 0.319, 20.503], [0.142, 5.569, 22.319], [5.389, 5.568, 22.322], [1.639, 5.209, 14.72], [2.993, 3.961, 18.16], [9.493, 7.318, 21.896], [8.241, 0.311, 20.316], [4.148, 8.781, 17.89], [10.54, 4.015, 17.005], [3.899, 5.648, 17.357], [8.481, 0.398, 18.191], [2.988, 3.82, 20.312], [9.498, 0.315, 21.896], [8.202, 5.57, 22.27], [8.204, 2.07, 22.271], [0.424, 9.108, 16.935], [2.948, 5.573, 22.266], [7.128, 0.339, 16.51], [5.494, 3.868, 15.452], [6.829, 9.068, 20.8], [2.984, 7.327, 20.31], [0.463, 3.82, 20.504], [2.952, 2.07, 22.265], [4.24, 7.319, 21.895], [5.392, 2.067, 22.322], [2.899, 7.147, 18.132], [9.929, 7.905, 15.663], [8.202, 9.067, 22.272], [7.015, 5.442, 15.481], [10.105, 7.619, 13.373], [7.637, 10.065, 10.95], [8.045, 0.509, 14.711], [6.801, 7.296, 16.511], [1.595, 6.056, 12.638], [0.14, 2.283, 14.798], [3.54, 4.42, 14.962], [6.651, 5.872, 13.582]]}, "run_times": ["melt and quench of 2 cells with the learned potential PET-MAD, 64 runs (152 atoms): 1,968 to 5,319 s each on 4 vCPUs (AMD EPYC, Intel Xeon).", "r²SCAN relaxation, 122 runs (152 atoms): 125 to 1,780 s each on 16 vCPUs (AMD EPYC, Intel Xeon).", "HSE06 single point, 4 runs (152 atoms): 335 to 426 s each on 16 vCPUs (AMD EPYC)."]}